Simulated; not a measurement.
{"formula": "BaYb2Si3O10", "space_group": "P2_1/m", "property": "electric field gradients and quadrupole couplings", "method": {"name": "r²SCAN", "program": "dft", "known_error": "In our tests on 74 crystals, none a known magnet or with a U, 83 quadrupole couplings lay typically 10% from the measured ones, but small ones can be far off, and in four salts with nearly degenerate d orbitals Fe's Mössbauer splittings were mostly 1.6 to 3 times too large."}, "notes": ["The gradients are for atoms at rest. Vzz is the tensor's principal value of largest size. A coupling is the size of eQVzz/h, for the isotope's tabulated quadrupole moment Q (Stone, IAEA, INDC(NDS)-0833, 2021). A site's number counts its element's sites in the structure's order.", "Spin–orbit coupling is left out, which can move the gradients at and beside Yb. In our tests it moved some heavy elements' by next to nothing, and Bi's in Bi₂Se₃ by over half.", "The gradients are those of the magnetic state, whose order, uneven filling of the orbitals or slight distortion can give a site a gradient or an asymmetry that the structure's symmetry forbids. Where it makes a site's atoms differ, the largest is given. An NQR line leaves out the hyperfine field of that order, which would split it.", "The remaining notes are on the crystal's structure and ground state.", "r²SCAN binds trivalent Yb too weakly, by about 0.6 eV for each Yb atom beyond its usual error, and divalent YbCl₂ by 0.4, in our tests against measurement. It also puts Yb's filled 4f levels too high, which narrows the gap of a compound of divalent Yb or closes it.", "Beside the open 4f shell of trivalent Ce, Eu or Yb, the gap in r²SCAN usually opens at the 4f levels, and was 4 to 8 times too narrow in our tests on five oxides.", "With spin–orbit coupling a gap in r²SCAN is usually too narrow, so it needn't be nearer the real one than the gap without.", "r²SCAN can choose the wrong magnetic order, or give one to a crystal that really has none."], "caution": "Some of these results are doubtful; see the notes after them.", "structure": {"cell": {"a": 5.387, "b": 12.106, "c": 6.797, "beta": 106.64}, "sites": [["Ba", "2e", 0.2392, 0.25, 0.4829], ["Yb", "4f", 0.1557, 0.5998, 0.18], ["Si", "2e", 0.4197, 0.25, 0.0143], ["Si", "4f", 0.3047, 0.5589, 0.7107], ["O", "2e", 0.1248, 0.25, 0.8666], ["O", "2e", 0.6349, 0.25, 0.8908], ["O", "4f", 0.1038, 0.5486, 0.8515], ["O", "4f", 0.1596, 0.6195, 0.4973], ["O", "4f", 0.4379, 0.0574, 0.6909], ["O", "4f", 0.453, 0.1422, 0.1653]], "relaxed_in": "r²SCAN", "starting_structure": "a measured one from the Crystallography Open Database"}, "values": {"sites": {"Ba": {"Vzz_1e21_V_per_m2": 10.5, "asymmetry": 0.33, "isotope": "137Ba", "quadrupole_coupling_size_MHz": 60.1, "highest_NQR_line_MHz": 30.6}, "Yb": {"Vzz_1e21_V_per_m2": null}, "Si1": {"Vzz_1e21_V_per_m2": 1.79, "asymmetry": 0.9}, "Si2": {"Vzz_1e21_V_per_m2": 3.34, "asymmetry": 0.73}, "O1": {"Vzz_1e21_V_per_m2": 4.56, "asymmetry": 0.25, "Vzz_axis": "towards a neighbouring Si", "isotope": "17O", "quadrupole_coupling_size_MHz": 2.82, "highest_NQR_line_MHz": 0.837}, "O2": {"Vzz_1e21_V_per_m2": 4.98, "asymmetry": 0.09, "Vzz_axis": "towards a neighbouring Si", "isotope": "17O", "quadrupole_coupling_size_MHz": 3.08, "highest_NQR_line_MHz": 0.923}, "O3": {"Vzz_1e21_V_per_m2": 4.26, "asymmetry": 0.32, "Vzz_axis": "towards a neighbouring Si", "isotope": "17O", "quadrupole_coupling_size_MHz": 2.64, "highest_NQR_line_MHz": 0.776}, "O4": {"Vzz_1e21_V_per_m2": 4.44, "asymmetry": 0.17, "Vzz_axis": "towards a neighbouring Si", "isotope": "17O", "quadrupole_coupling_size_MHz": 2.75, "highest_NQR_line_MHz": 0.82}, "O5": {"Vzz_1e21_V_per_m2": 4.7, "asymmetry": 0.38, "Vzz_axis": "towards a neighbouring Si", "isotope": "17O", "quadrupole_coupling_size_MHz": 2.91, "highest_NQR_line_MHz": 0.85}, "O6": {"Vzz_1e21_V_per_m2": 7.66, "asymmetry": 0.42, "Vzz_axis": "at 22° to its shortest bond (to Si)", "isotope": "17O", "quadrupole_coupling_size_MHz": 4.74, "highest_NQR_line_MHz": 1.38}}}, "ground_state": {"method": "r²SCAN", "program": "dft", "energy_above_hull_meV_per_atom": 0, "magnetic_order": "antiferromagnetic"}, "notes_on_the_results": {"notes": ["In 10²¹ V/m², Vzz comes out as +6.99 (asymmetry 0.57) at Yb. That isn't given as a value, since the f shell may be partly filled, and this calculation can't be relied on for which of its orbitals are filled.", "By Löwdin's projections, O2's p orbital along the axis of Vzz holds 1.62 electrons, and the two across it 1.74 each on average; O5's p orbital along the axis of Vzz holds 1.62 electrons, and the two across it 1.75 each on average; O6's p orbital along the axis of Vzz holds 1.59 electrons, and the two across it 1.79 each on average. These counts move charge from anions to cations, so they compare only between sites with like neighbours, and to about 0.03 electron. In our tests an imbalance of under 0.2 electron followed the gradient poorly.", "Where the asymmetry is near 1, Vzz's sign and axis say little."]}, "run_times": {"this_property": ["r²SCAN single point with electric field gradients (32 atoms, 105 k-points, spin-polarised): 5.3 min on 16 vCPUs (AMD EPYC).", "r²SCAN single point (32 atoms, 105 k-points, spin-polarised): 5.3 min on 16 vCPUs (AMD EPYC).", "Together these used 2.9 vCPU-hours."]}}